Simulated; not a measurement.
{"formula": "ScZr2Ir3", "space_group": "P4/mmm", "property": "electric field gradients and quadrupole couplings", "method": {"name": "r²SCAN", "program": "dft", "known_error": "These runs use's own PAW data, which differ from the ground state's."}, "notes": ["The gradients are for atoms at rest. Vzz is the tensor's principal value of largest size. A coupling is the size of eQVzz/h, for the isotope's tabulated quadrupole moment Q (Stone, IAEA, INDC(NDS)-0833, 2021). A site's number counts its element's sites in the structure's order.", "Spin–orbit coupling is left out, which can move the gradients at and beside Ir. In our tests it moved some heavy elements' by next to nothing, and Bi's in Bi₂Se₃ by over half."], "caution": "Some of these results are doubtful; see the notes after them.", "values": {"sites": {"Sc": {"Vzz_1e21_V_per_m2": 0.92, "asymmetry": 0.0, "isotope": "45Sc", "quadrupole_coupling_size_MHz": 4.88, "highest_NQR_line_MHz": 1.05}, "Zr": {"Vzz_1e21_V_per_m2": 3.05, "asymmetry": 0.0, "isotope": "91Zr", "quadrupole_coupling_size_MHz": 13.0, "highest_NQR_line_MHz": 3.89}, "Ir1": {"Vzz_1e21_V_per_m2": -9.76, "asymmetry": 0.0, "Vzz_axis": "along c (towards a neighbouring Ir)", "isotope": "191Ir", "quadrupole_coupling_size_MHz": 193, "highest_NQR_line_MHz": 96.3}, "Ir2": {"Vzz_1e21_V_per_m2": -8.69, "asymmetry": 0.0, "Vzz_axis": "along c (towards a neighbouring Ir)", "isotope": "191Ir", "quadrupole_coupling_size_MHz": 171, "highest_NQR_line_MHz": 85.7}}}, "structure": {"cell": {"a": 3.351, "c": 9.343}, "sites": [["Sc", "1a", 0, 0, 0], ["Zr", "2g", 0, 0, 0.3302], ["Ir", "1d", 0.5, 0.5, 0.5], ["Ir", "2h", 0.5, 0.5, 0.167]], "relaxed_in": "r²SCAN", "starting_structure": "a calculated one from the Alexandria database"}, "ground_state": {"method": "r²SCAN", "program": "dft", "energy_above_hull_meV_per_atom": 76, "magnetic_order": "none"}, "notes_on_the_results": {"notes": ["By Löwdin's projections in the DFT code, Ir1's d orbitals hold 8.04 electrons, and dxy + dx²−y² − (dxz + dyz)/2 − dz² is +0.09, with z along the axis of Vzz; Ir2's d orbitals hold 8.08 electrons, and dxy + dx²−y² − (dxz + dyz)/2 − dz² is +0.09, with z along the axis of Vzz. These counts move charge from anions to cations, so they compare only between sites with like neighbours, and to about 0.03 electron. A positive imbalance makes Vzz more positive, but uneven p orbitals, which aren't counted, often outweigh it.", "The gradient at Ir1 and Ir2 is less sure than the known error says.", "At Sc and Zr, a coarser mesh of k-points may change the gradient by up to a quarter, or by 0.04 × 10²¹ V/m² where it is small."]}, "run_times": {"this_property": ["r²SCAN single point with electric field gradients (6 atoms, 3,888 k-points): 56 s on 4 vCPUs (Intel Xeon).", "r²SCAN single point with electric field gradients on a coarser k-mesh as a check (6 atoms, 1,800 k-points): 17 s on 4 vCPUs (Intel Xeon).", "r²SCAN single point (6 atoms, 864 k-points): 12 s on 4 vCPUs (AMD EPYC).", "Together these used 5.7 vCPU-minutes."]}}